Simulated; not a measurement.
{"formula": "Cu2MgSnTe4", "space_group": "I-42m", "property": "point defect", "of": {"defect": "Mg on Sn's site"}, "method": {"name": "r²SCAN+rVV10 supercell at one k-point, searched from several starting structures in PBEsol, corrected for its size, and set against HSE06's band edges", "program": "VASP 6.6.1, with our DFT code for the band edges and the permittivity, and pydefect 0.10.1 for the correction", "known_error": "This sort of defect wasn't checked systematically, but donors' levels deeper than 0.1 eV were 0.4 eV from measured ones on average, and anion vacancies' 0.6 eV; formation energies were 0.5 eV off for Schottky and Frenkel pairs, nearly all in halides, and a like calculation of neutral oxygen vacancies was 0.8 eV off."}, "notes": ["Charges from 0 to −2 were calculated, in a supercell of 48 atoms whose images lie 11.6 Å apart. There, at one mean-value k-point, away from Γ, VASP relaxed nine defect structures with PBEsol, and then, with r²SCAN+rVV10, the best at each charge that the defect held. A relaxation stops, often at its first step in the second functional, once it is predicted to gain under 4 meV more in the first or 8 meV in the second, and that gain is counted. One that runs out of steps may have up to 50 meV left. The size correction (after Kumagai and Oba) uses a static permittivity of 11.1 to 12.1 by axis, from our DFT code's perturbation theory with r²SCAN. That functional gives this crystal a direct gap of only 0.41 eV, so the permittivity is a rough one, from a coarse k-mesh that avoids the points of high symmetry.", "The remaining notes are on the crystal's structure and ground state.", "The ground state's two gaps alone don't show whether spin–orbit coupling has inverted the bands.", "r²SCAN+rVV10 puts Cu's and Ag's filled d levels too high, so such a compound's gap is typically 0.6 to 1.1 eV too narrow, and can close.", "With spin–orbit coupling a gap in r²SCAN+rVV10 is usually too narrow, unless the bands are inverted, so it needn't be nearer the real one than the gap without."], "caution": "Some of these results are doubtful; see the notes after them.", "structure": {"cell": {"a": 6.197, "c": 12.299}, "sites": [["Cu", "4d", 0, 0.5, 0.25], ["Mg", "2a", 0, 0, 0], ["Sn", "2b", 0, 0, 0.5], ["Te", "8i", 0.2497, 0.2497, 0.1405]], "relaxed_in": "r²SCAN+rVV10", "starting_structure": "a calculated one from the Open Quantum Materials Database"}, "values": {"host_band_gap_eV": 0.93, "stable_charges": [0, -1, -2], "further_charges_may_be_stable": true, "transition_levels": [{"charges": "0/-1", "above_valence_band_eV": 0.06, "below_conduction_band_eV": 0.87, "kind": "probably a shallow acceptor"}, {"charges": "-1/-2", "above_valence_band_eV": 0.34, "below_conduction_band_eV": 0.59}], "formation_energy_with_fermi_level_at_valence_band_top_eV": {"0": 1.57, "-1": 1.63, "-2": 1.97}, "formation_energy_with_fermi_level_in_mid_gap_eV": 1.04, "growth_for_these_energies": {"favours_the_defect": "most", "chemical_potentials_from_elements_at_0_K_eV": {"Mg": -1.97, "Sn": -0.48}, "in_equilibrium_with": ["the phases into which the crystal would decompose, in its place", "solid MgTe from the Materials Project", "solid SnTe from the Materials Project"]}, "unpaired_electrons": {"0": null, "-1": 1, "-2": 0}}, "ground_state": {"method": "r²SCAN+rVV10", "program": "our DFT code", "energy_above_hull_meV_per_atom": 28, "magnetic_order": "none"}, "notes_on_the_results": {"notes": ["Aligned by the mean electrostatic potential, HSE06's valence-band top lies 0.43 eV below r²SCAN+rVV10's, and its conduction-band bottom 0.10 eV above r²SCAN+rVV10's, whose gap is 0.40 eV with the supercell's settings. These values leave out spin–orbit coupling, which narrows the ground state's gap by 0.16 eV. Unless it is said below, a deep level stays put while those edges move, so its depth changes by that edge's shift.", "At a charge of 0 and −1 the hole has a wide orbital made of the band's own states, so that hole's energy is counted from the valence-band top, and moves with it from r²SCAN to HSE06.", "At a charge of −2, it has 4 Te at 2.75 Å, where Sn had 4 Te at 2.79 Å. At a charge of −1, with one unpaired electron, it has 4 Te at 2.75 Å, where Sn had 4 Te at 2.79 Å. At a charge of 0, it has 4 Te at 2.74 to 2.77 Å, where Sn had 4 Te at 2.79 Å.", "These energies put the crystal 28 meV per atom above its competing phases of other formulas, which is within the functional's error, so it is taken as level with them, which narrows the chemical potentials' range or fixes them.", "The following capture's numbers are only for information, and aren't settled, since a carrier has a wide orbital, which so small a cell confines. At a charge of −1 the defect can capture an electron from the conduction-band bottom, which frees 0.59 eV. The atoms then move, by 0.6 amu^½ Å in mass-weighted distance, and give 0.04 eV to phonons, so the emission peaks at 0.56 eV. Of that relaxation, 0.03 eV is the correction for the cell's size, mostly for the ions' polarisation beyond it. The motion and its forces are only those within the cell. They relax too little within the cell for the phonons' energy to be told from noise, but by a classical estimate the band is 0.10 eV wide at half its height at 300 K. The two states' parabolas cross 2.2 eV up, which is the classical barrier to capture without light. Any error in HSE06's gap passes into these energies.", "The spin isn't settled, since with two unpaired electrons the charge of 0 lies only about 0.10 eV higher than with none. No run was made at a positive charge, since the search stops where PBEsol shows no level of the defect's own for more holes, so such a state isn't ruled out.", "The level (0/−1) is probably shallow, since nearly all of its depth is the correction for the cell's size. Each charge's spin was chosen at a k-point that splits degenerate levels, and in PBEsol unless another came close there, so a higher one may be the true one. This Mg has no valence electron left to give once the defect's charge is −2, so at 0 the further holes are on the host's atoms. Only the nearest neighbours are listed, so longer bonds may be left out."]}, "run_times": {"this_property": ["Our DFT code, r²SCAN single point, 2 runs (8 atoms): 11 s (144 k-points) and 16 s (36 k-points) on 4 vCPUs (AMD EPYC).", "Our DFT code, r²SCAN single point with band energies, 3 runs (8 atoms): from 10 s (75 k-points, bands at 4 k-points) to 23 s (5×5×5 k-mesh, bands at 61 k-points) on 4 vCPUs (AMD EPYC), summing to 47 s.", "Our DFT code, HSE06 single point with band energies (8 atoms, 75 k-points, bands at 2 k-points): 76 s on 16 vCPUs (AMD EPYC).", "Our DFT code, HSE06 single point (8 atoms, 75 k-points): 31 s on 16 vCPUs (AMD EPYC).", "Our DFT code, r²SCAN DFPT permittivity and Born charges with their ground state (8 atoms, 32 k-points): 6.8 min on 4 vCPUs (AMD EPYC).", "Our DFT code, r²SCAN DFPT Γ-point phonons with their ground state (8 atoms, 32 k-points): 30 min on 4 vCPUs (AMD EPYC).", "pydefect, finite-size charge corrections, 9 runs: 2 to 4 s each on 4 vCPUs, summing to 26 s.", "Its runs, timed or not, include those on the perfect crystal, and any on an element, but not those behind its hull of competing phases."]}}